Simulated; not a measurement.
{"film": "Rh", "face": "Rh(211)", "precursor": "Rh(acac)3", "co_reactants": ["H2O"], "abbreviations": {"Hacac": "acetylacetone (enol), C5H8O2", "acac": "acetylacetonate, C5H7O2"}, "about": "A calculated cycle of thermal atomic layer deposition (ALD), in growth on one face of the film itself, so it says nothing of nucleation on another material. Its values are calculated, and use a measurement only where they say so. The precursor and the process may never have been tried, and volatility wasn't calculated. * marks an adsorbed species, (g) a gas and (s) a solid. Formulas show which atoms are joined, and no multiple bonds.", "caveat": "In rev-vdW-DF2's tests of this slab with Cl, CO and an adatom, a finer k-mesh than the energies' moved an energy of adsorption by up to 0.02 eV (1.3%), a wider cell (where the site was the same) by 0.006 eV (0.4%), and more held layers by 0.03 eV (1.7%), where the percentages are of those energies' mean size. The clean slab has no moment in rev-vdW-DF2, but r²SCAN+rVV10 has a magnetic state that is 2 meV an atom lower, which isn't used.", "series": ["Thermal ALD on Rh(211) with H2O, in which the metal's precursor changes", "Thermal ALD on Rh(211) from Rh(acac)3, in which the co-reactant changes", "Thermal ALD from Rh(acac)3 and H2O, in which the film or its face changes"], "conditions": "Rh(acac)3 at 10 Pa for 2 s, then H2O at 100 Pa for 10 s, each followed by 5 s in vacuum.", "method": {"slab": "The slab was cut from the crystal at rev-vdW-DF2's lattice (a = 3.811 Å), and is 8.4 Å thick, with its lowest 50% of atoms held. It has (111) terraces three atoms wide, between (100) steps.", "dft": "Plane-wave PAW DFT in our DFT code. Each adsorbed fragment and each step was calculated alone on a slab about 11 to 14 Å wide. Learned potentials proposed poses and paths, and rev-vdW-DF2 gave the structures and the adsorbates' harmonic vibrations. r²SCAN+rVV10, optB88-vdW and RPBE are single points on those. optB88-vdW is close kin to rev-vdW-DF2, so their agreement shows little. RPBE has no dispersion, and can leave a molecule unbound on those structures, which acts as a false barrier to its landing, so its kinetics means little for bulky precursors. r²SCAN+rVV10 would make this slab a magnet, so for states with a moment it ran without spin, and rev-vdW-DF2's change with spin was added. ", "network": "The steps were listed by rule: the loss of each ligand, the scissions of small fragments, chosen transfers of H and of ligands, and the ways to volatile products. A step outside that list may be faster. A metal complex or silane that any of our cycles doses is taken only in the pose in which it lands, even where a step makes it on the face. Some have a form that is lower by 0.2 to about 2 eV, so such a step can be far too slow. A larger ligand breaks down only by the one or two routes that a rough search with the learned potential PET-MAD found easiest, and takes H in one order. That choice matters: for one Ru precursor, adding other cycles' carbon fragments cut the growth 7 to 600 times, and the precursor's own deposition thousands of times.", "rates": "Harmonic transition-state theory, on the adsorbates' own modes less a saddle's lowest, with those under 50 cm⁻¹ raised to that, and ideal gases with their full entropy. There's no tunnelling, and equivalent paths count once. Diffusion and a molecule's landing in its adsorbed state are assumed to have no barrier. An atom joins or leaves a solid, with no barrier, as a bare adatom. On a flat face a lone one usually lies well above the solid, so the last ligand may leave more easily at a real step or island. A metal atom can also do so with one of the face's O, as at a kink, and in a further run with one halogen. Either can give etching, which may or may not be real. Where DFT's layers of a compound film's own elements, or of Al or Zn, gather into islands, atoms also pass straight between those and the solids, which can speed etching as well as growth, though a step's values are a lone adatom's. Other atoms first have to leave theirs.", "simulation": "Our own mean-field rate equations, with 15 sites a nm² and nothing fitted to measurements, ran from the clean face for up to 100 cycles. Residues can go on building up for thousands, so even a growth that isn't marked as still changing may later fall, or stop. By-products never return, one with a metal, Si or B but no C or H leaves no faster than its vapour pressure in that functional allows (where it isn't also a reactant, and the calculated solids and 100 Pa of O2 can make it up; RPBE's is often many powers of ten above the others', and can give false etching), and the face keeps its structure. In a cycle, residues stay on top and block the face, and a solid that their chemical potentials favour is only noted. The precursor was also run by itself, on the steps that all its cycles on this face share, and once more with its metal's carbides, nitrides, oxides and phosphides free to grow and one atomic layer of the film within reach. Any carbon of its own can also become graphite, with no barrier, in a third such run, and in no other. In those three its own O, and its N except on a nitride, are crowded as its other fragments are. No other solid has a surface of its own, so the model can miss the growth of an oxide that ends a real window. The cycles ended sooner only where they repeated exactly, or were very slow to integrate. Any others are marked as still changing if their deposit varied by over 5% plus 0.005 atoms a nm² in the last 30, unless they swing. A swing's mean can depend on the time steps. Bare foreign adatoms that are under 1e-20 a site name no solid, unless the face also holds islands of them, or bare carbon chains.", "crowding": "A fragment's binding weakens as in DFT's layers of it, or of one with the same two or more atoms other than H, and steeply beyond the densest, which a small cell can make too sharp for a large ligand. Any other, and NH3, is raised by the layer's spreading pressure times its van der Waals footprint, and if it's volatile by at most its binding. Any attraction in DFT's layers is left out, unless single atoms gather into islands. A gas with a calculated vapour pressure counts as volatile above 1e-4 Pa, a sharp switch that can itself start or stop the growth. Only this cycle's own layers lend their curves, so another cycle on this face may crowd the same fragment differently. A molecule that may lie on top of the layer takes almost no room, so one that evaporates slowly can pile up past a layer. A metal complex's saddle is raised as its reactants are, and any other by the mean of its two sides. There are no hydrogen bonds between unlike species, so NH3 and H2O are hindered too much. In 5678 of our rev-vdW-DF2 calculations of a fragment or a saddle in a layer of another, made after this rule was chosen, the mean rise was 0.52 eV, and 0.80 eV by this rule, whose mean error was 0.50 eV (77% of the rises' mean size). 40% of those layers were of O, CO, Cl or F, and 75% on pure metals. A full layer can jam, since a step's products need their whole size in it, which can give a false lack of growth. Growth can be very sensitive to those sizes: making one residue 7% smaller cut one cycle's a hundredfold, and giving fragments that differ only in H their own sizes, in place of one, moved some onsets by over 200 K, in several functionals alike. The model also assumes that H crowds only H, that bare metal atoms crowd only each other, that a co-reactant's own O, N, halogen, Si, B, Al or Zn species crowd only each other (but for O beside a halide or oxide precursor), and that all the rest crowd each other. In DFT's layers those groups do crowd each other. The assumption stands in for a real layer's defects and for reactions on top of it, so the groups' amounts can add up to more than a real face holds. One further run has a single group. Where a layer was calculated in two cells, and its lone fragment binds more strongly in the wider one than in the narrower, that gain is left out, as is any smaller repulsion."}, "checks_against_measurements": ["This model missed our pass mark against published processes (70% of each outcome right, and temperatures within 50 K, better than guessing their median and 75% in order). So did an earlier version, whose cases guided its changes. It ran at its own doses, on flat faces, and is fitted to no case, but wasn't built blind to any. Growth counted, self-limited or not, at any temperature that the paper tried, unless one foreign solid stayed favoured. The figures are rev-vdW-DF2's. Its new cases are too few for a pass. Of 6 processes that grew the metal, it grew it in 3, but all of those are just old cases with one more dose. In 6 that grew an oxide or a nitride, it grew no metal, but nothing else either. For 7 precursors, its temperatures of decomposition were a mean 219 K from the published ones (42% of the absolute temperature; +162 K with its sign), or 120 K (23%; +40 K) if their carbon can become graphite, against 85 K for guessing their median. Many of the published ones are only upper bounds, and one is disputed. On the old cases, which are no test of the changes, it grew the metal in 19 of the 24 that did (RPBE in 4, and rev-vdW-DF2 in 2 if every adsorbate crowds every other), and wrongly in 3 of the 11 that didn't. It was off by 78 K (16%; +58 K) in 18 lowest reported temperatures of growth, against 47 K for guessing, and by 267 K (50%; +255 K) in 8 of decomposition, or 126 K (24%; +37 K) with graphite, against 86 K. Temperatures outside 50 to 650 °C count as those ends, and without graphite 9 of the 15 precursors didn't decompose below 650 °C. Most of the processes that grew the metal burn the ligands of Ru, Rh or Ir, and none confirms the model's growth from a chloride, or of a silicide or an aluminide.", "Against the tabulated enthalpies of 26 whole reactions of 12 precursors (halides, carbonyls and RuO₄), for each molecule of precursor, the mean absolute error was 1.57 eV (47% of the mean size) in rev-vdW-DF2, 1.59 (47%) in r²SCAN+rVV10, 1.94 (57%) in optB88-vdW and 1.76 (52%) in RPBE. Every one was too far uphill in every method, so the methods' spread doesn't show this error. VASP repeated three of them in all but RPBE, and was a further 0.05 to 0.36 eV uphill (2% to 13% of the error). In rev-vdW-DF2, 93 differences between them of over 0.3 eV (5.1 on average) were 15% off, and 95% had the right sign. So rev-vdW-DF2 missed our pass mark (0.5 eV and 15%). For 3 that burn two precursors' ligands, the mean absolute error was 5.53 eV (8.9% of the mean size) in rev-vdW-DF2, 4.46 (7.1%) in r²SCAN+rVV10, 5.67 (9.1%) in optB88-vdW and 4.88 (7.8%) in RPBE. So rev-vdW-DF2 missed our pass mark (the same).", "Against 15 barriers of small molecules on Ru, Rh, Ir and NiAl, derived from measurements (three are those of functionals that match molecular beams, one of them RPBE), the mean absolute error was 0.41 eV (46% of the mean size) in rev-vdW-DF2, 0.50 (55%) in r²SCAN+rVV10, 0.35 (39%) in optB88-vdW and 0.16 (18%) in RPBE. On average rev-vdW-DF2 put the 7 from the gas 0.56 eV (77%) too low, the 5 splittings on the surface 0.29 eV (31%) too low and the 3 recombinations 0.28 eV (22%) too high. In rev-vdW-DF2, 29 differences between them of over 0.2 eV (0.87 on average) were 58% off, and 86% had the right sign. So rev-vdW-DF2 missed our pass mark (0.2 eV and 25%, with differences under 50% off and 85% right in sign). RPBE met it. Trends between faces are barely tested. No measured case had a halogen, a precursor or a large ligand, or was on Mo or a silicide.", "Against 9 binding energies of H, O and small molecules on Ru, Rh and Ir, derived from measurements, the mean absolute error was 0.33 eV (29% of the mean size) in rev-vdW-DF2, 0.49 (43%) in r²SCAN+rVV10, 0.33 (29%) in optB88-vdW and 0.29 (25%) in RPBE. In rev-vdW-DF2, all of them were too strong. RPBE's error is mostly that of NH₃ and two alkanes, which it binds too weakly or not at all. In rev-vdW-DF2, 7 differences between them of over 0.2 eV (0.61 on average) were 25% off, and 100% had the right sign. So rev-vdW-DF2 missed our pass mark (0.2 eV and 25%, with differences under 50% off and 85% right in sign). Trends between faces are barely tested. No measured case had a halogen, a precursor or a large ligand, or was on Mo or a compound."], "this_network": {"fragments": 56, "steps": {"with a saddle": 83, "with no saddle on their lowest proposed path": 1, "with an estimated top": 1}, "layers": 11}, "how_steps_are_given": "Each functional's list is the reaction energy and the barrier (electronic, in eV), and log10 of the rate constant per second at 200, 300 and 400 °C. All are for the bare face, and count from reactants that lie apart, so crowding changes them. A rate is the constant times each reactant's coverage, and a landing's is for one site at its dose's pressure. The bonds and the prefactor are rev-vdW-DF2's, and the prefactor goes with the electronic barrier at 300 °C. The lists of fastest steps rank only scissions, chosen transfers and desorption, and not additions or most other reverse steps, which may be faster.", "cycle": {"simulation": "rev-vdW-DF2's at 275 °C", "outcome": "self-limited growth", "its last cycle's balance for each Rh atom, to two figures, without traces but with side reactions, which an endless supply of gas can make huge": "Rh(acac)3(g) + 17 H2O(g) → Rh(s) + 8.2 CO2(g) + 6.8 CO(g) + 28 H2(g)", "route": "One closed route along that cycle's net flows, for one unit of Rh. Others run beside it, so its net reaction needn't be the balance.", "net": {"reaction": "Rh(acac)3(g) + 9 H2O(g) → Rh(s) + 15 CO(g) + 39/2 H2(g)", "electronic energy, and free energy at 200, 300 and 400 °C with each gas at 1 bar, in eV": {"rev-vdW-DF2": [24.56, 3.9, 0.56, -2.81], "r²SCAN+rVV10": [27.42, 6.77, 3.42, 0.06], "optB88-vdW": [23.34, 2.69, -0.65, -4.02], "RPBE": [21.12, 0.47, -2.87, -6.24]}, "agreement": "The functionals disagree on the sign at 300 °C, where they differ by up to 6.29 eV, or 335% of its mean size.", "by_other_methods": {"about": "Enthalpy at 298 K, partly from measurement. The gases and the solid's free atoms are in each method, in Gaussians, with rev-vdW-DF2's vibrations. The atoms condense by their elements' measured enthalpies of sublimation (CRC Handbook, 2000), and a compound forms from its elements in rev-vdW-DF2. It has no spin–orbit coupling, whose lowering of a heavy atom would put deposition further downhill. No rate or simulation uses it. Against the tabulated enthalpies of 12 reductions of gaseous halides and oxides by H₂, the mean absolute error was 0.46 eV (20% of the mean size) in ωB97M-V, 0.55 (23%) in ωB97M(2) and 0.35 (15%) in CCSD(T). So ωB97M-V missed our pass mark (0.5 eV and 15%). On the 26 reactions by which the slabs' methods were checked, the mean absolute error was 0.72 eV (21% of the mean size) in ωB97M-V, 0.85 (25%) in ωB97M(2) and 0.32 (9.4%) in CCSD(T). On the 3 that burn ligands, the mean absolute error was 1.68 eV (2.7% of the mean size) in ωB97M-V, 1.68 (2.7%) in ωB97M(2) and 0.32 (2.1%) in CCSD(T) (on the 1 that gave a value). No scored case had Rh or Ir.", "enthalpy_at_25_°C_eV": {"ωB97M-V": 17.06, "ωB97M(2)": 16.92}}}, "doses": [{"dose": "Rh(acac)3", "sum": "Rh(acac)3(g) + 9 O* → Rh(s) + 15 CO(g) + 21/2 H2(g)", "steps": [{"step": "Rh(acac)3(g) → Rh(acac)3*", "rev-vdW-DF2": [-2.83, 0.0, 3.6, 3.6, 3.5], "r²SCAN+rVV10": [-3.49, 0.0, 3.6, 3.6, 3.5], "optB88-vdW": [-2.98, 0.0, 3.6, 3.6, 3.5], "RPBE": [0.02, 0.02, -4.7, -4.6, -4.5]}, {"step": "Rh(acac)3* → Rh(CH3C(O)CHC(CH2)O)(acac)2* + H*", "rev-vdW-DF2": [-1.73, 0.41, 9.2, 9.6, 9.9], "r²SCAN+rVV10": [-2.12, 0.23, 11.2, 11.3, 11.3], "optB88-vdW": [-1.65, 0.62, 7.0, 7.8, 8.3], "RPBE": [-0.1, 1.32, -0.4, 1.7, 3.2], "bonds_at_the_saddle": "C–H 1.44 Å", "log10_prefactor": 13.2}, {"step": "Rh(CH3C(O)CHC(CH2)O)(acac)2* → Rh(acac)2* + CH3C(O)CHC(CH2)O*", "rev-vdW-DF2": [-0.88, 0.84, 6.5, 8.0, 9.0], "r²SCAN+rVV10": [-0.84, 1.09, 3.7, 5.7, 7.1], "optB88-vdW": [-0.67, 0.81, 6.7, 8.2, 9.2], "RPBE": [-1.24, 0.36, 11.6, 12.2, 12.6], "bonds_at_the_saddle": "Rh–O 2.71 Å", "log10_prefactor": 15.3}, {"step": "Rh(acac)2* → Rh(acac)* + acac*", "rev-vdW-DF2": [-0.3, 0.53, 7.8, 8.8, 9.5], "r²SCAN+rVV10": [-0.34, 0.5, 8.2, 9.1, 9.8], "optB88-vdW": [-0.27, 0.45, 8.8, 9.6, 10.2], "RPBE": [-0.4, 0.63, 6.8, 8.0, 8.8], "bonds_at_the_saddle": "Rh–O 3.05 Å", "log10_prefactor": 13.5}, {"step": "Rh(acac)* → Rh(CH3C(O)CHC(CH2)O)* + H*", "rev-vdW-DF2": [-0.56, 0.42, 9.5, 10.0, 10.4], "r²SCAN+rVV10": [-0.66, 0.42, 9.6, 10.1, 10.5], "optB88-vdW": [-0.5, 0.51, 8.6, 9.3, 9.8], "RPBE": [-0.29, 0.55, 8.2, 9.0, 9.5], "bonds_at_the_saddle": "C–H 1.44 Å", "log10_prefactor": 13.8}, {"step": "Rh(CH3C(O)CHC(CH2)O)* → Rh* + CH3C(O)CHC(CH2)O*", "rev-vdW-DF2": [0.36, 1.07, 2.0, 4.0, 5.3], "r²SCAN+rVV10": [0.38, 1.02, 2.5, 4.3, 5.7], "optB88-vdW": [0.37, 1.06, 2.1, 4.0, 5.4], "RPBE": [0.27, 1.01, 2.6, 4.5, 5.8], "bonds_at_the_saddle": "Rh–O 3.00 Å", "log10_prefactor": 13.3}, {"step": "acac* → CH3C(O)CHC(CH2)O* + H*", "rev-vdW-DF2": [-0.22, 0.56, 7.7, 8.5, 9.0], "r²SCAN+rVV10": [-0.31, 0.52, 8.1, 8.8, 9.3], "optB88-vdW": [-0.15, 0.68, 6.4, 7.4, 8.2], "RPBE": [0.04, 0.82, 4.9, 6.2, 7.1], "bonds_at_the_saddle": "C–H 1.45 Å", "log10_prefactor": 13.4}, {"step": "CH3C(O)CHC(CH2)O* → CH2C(O)CHC(CH2)O* + H*", "times": "3", "rev-vdW-DF2": [-0.23, 0.53, 8.3, 9.0, 9.6], "r²SCAN+rVV10": [-0.37, 0.48, 8.8, 9.4, 9.9], "optB88-vdW": [-0.19, 0.59, 7.7, 8.5, 9.2], "RPBE": [0.18, 0.84, 5.0, 6.4, 7.3], "bonds_at_the_saddle": "C–H 1.42 Å", "log10_prefactor": 13.7}, {"step": "CH2C(O)CHC(CH2)O* → CH2C(O)CHC(CH)O* + H*", "times": "3", "rev-vdW-DF2": [-0.08, 0.58, 8.1, 9.0, 9.6], "r²SCAN+rVV10": [-0.18, 0.55, 8.4, 9.3, 9.8], "optB88-vdW": [0.03, 0.69, 6.9, 8.0, 8.8], "RPBE": [0.11, 0.78, 6.0, 7.3, 8.1], "bonds_at_the_saddle": "C–H 1.61 Å", "log10_prefactor": 14.1}, {"step": "CH2C(O)CHC(CH)O* → CH2C(O)CHC(C)O* + H*", "times": "3", "rev-vdW-DF2": [-0.25, 0.59, 8.3, 9.2, 9.8], "r²SCAN+rVV10": [-0.29, 0.62, 8.0, 9.0, 9.6], "optB88-vdW": [-0.18, 0.69, 7.2, 8.3, 9.1], "RPBE": [-0.32, 0.57, 8.6, 9.4, 10.0], "bonds_at_the_saddle": "C–H 1.46 Å", "log10_prefactor": 14.4}, {"step": "CH2C(O)CHC(C)O* → CHC(O)CHC(C)O* + H*", "times": "3", "rev-vdW-DF2": [0.17, 0.86, 5.3, 6.6, 7.6], "r²SCAN+rVV10": [0.09, 0.85, 5.4, 6.7, 7.7], "optB88-vdW": [0.29, 0.99, 4.0, 5.6, 6.7], "RPBE": [0.39, 1.09, 2.9, 4.7, 6.0], "bonds_at_the_saddle": "C–H 1.61 Å", "log10_prefactor": 14.2}, {"step": "CHC(O)CHC(C)O* → CC(O)CHC(C)O* + H*", "times": "3", "rev-vdW-DF2": [-0.59, 0.54, 9.0, 9.8, 10.4], "r²SCAN+rVV10": [-0.66, 0.52, 9.1, 9.9, 10.4], "optB88-vdW": [-0.49, 0.62, 8.1, 9.0, 9.7], "RPBE": [-0.63, 0.51, 9.3, 10.0, 10.6], "bonds_at_the_saddle": "C–H 1.53 Å", "log10_prefactor": 14.5}, {"step": "CC(O)CHC(C)O* → CHC(C)O* + CCO*", "times": "3", "rev-vdW-DF2": [0.15, 1.38, 0.2, 2.7, 4.5], "r²SCAN+rVV10": [0.2, 1.6, -2.2, 0.8, 2.8], "optB88-vdW": [0.11, 1.29, 1.1, 3.5, 5.1], "RPBE": [-0.28, 1.0, 4.3, 6.1, 7.3], "bonds_at_the_saddle": "C–C 1.95 Å", "log10_prefactor": 14.8}, {"step": "CHC(C)O* → CCO* + CH*", "times": "3", "rev-vdW-DF2": [-0.44, 0.91, 4.3, 5.9, 7.1], "r²SCAN+rVV10": [-0.55, 0.96, 3.8, 5.5, 6.7], "optB88-vdW": [-0.31, 1.03, 3.0, 4.9, 6.2], "RPBE": [-0.28, 1.11, 2.2, 4.2, 5.6], "bonds_at_the_saddle": "C–C 1.88 Å", "log10_prefactor": 13.9}, {"step": "CCO* → CO* + C*", "times": "6", "rev-vdW-DF2": [-0.96, 0.45, 8.7, 9.5, 10.1], "r²SCAN+rVV10": [-1.08, 0.47, 8.5, 9.4, 10.0], "optB88-vdW": [-0.93, 0.45, 8.7, 9.5, 10.1], "RPBE": [-1.0, 0.44, 8.8, 9.6, 10.2], "bonds_at_the_saddle": "C–C 1.90 Å", "log10_prefactor": 13.5}, {"step": "CH* → C* + H*", "times": "3", "rev-vdW-DF2": [-0.16, 0.72, 6.8, 7.9, 8.7], "r²SCAN+rVV10": [-0.24, 0.72, 6.8, 7.9, 8.7], "optB88-vdW": [-0.09, 0.81, 5.8, 7.1, 8.0], "RPBE": [-0.11, 0.77, 6.2, 7.5, 8.3], "bonds_at_the_saddle": "C–H 1.37 Å", "log10_prefactor": 14.2}, {"step": "C* + O* → CO*", "times": "9", "rev-vdW-DF2": [-0.45, 1.25, -0.7, 1.6, 3.3], "r²SCAN+rVV10": [-0.34, 1.33, -1.5, 1.0, 2.7], "optB88-vdW": [-0.59, 1.19, 0.0, 2.2, 3.7], "RPBE": [-0.75, 1.32, -1.4, 1.0, 2.8], "bonds_at_the_saddle": "C–O 2.04 Å", "log10_prefactor": 12.7}, {"step": "CO* → CO(g)", "times": "15", "rev-vdW-DF2": [2.17, 2.17, -6.7, -2.8, -0.1], "r²SCAN+rVV10": [2.37, 2.37, -8.8, -4.5, -1.6], "optB88-vdW": [2.11, 2.11, -6.1, -2.3, 0.3], "RPBE": [1.76, 1.76, -2.3, 0.9, 3.0], "log10_prefactor": 16.3}, {"step": "2 H* → H2*, with no saddle by assumption", "times": "21/2", "note": "Many starts of H2* fell apart as they relaxed on the learned potential PET-MAD, so the simulation lets it split and rejoin with no saddle, beside any path that has one. DFT didn't test that.", "reaction_energy_eV": {"rev-vdW-DF2": 0.54, "r²SCAN+rVV10": 0.6, "optB88-vdW": 0.52, "RPBE": 0.48}}, {"step": "H2* → H2(g)", "times": "21/2", "rev-vdW-DF2": [0.59, 0.59, 8.3, 9.3, 10.0], "r²SCAN+rVV10": [0.75, 0.75, 6.5, 7.8, 8.7], "optB88-vdW": [0.52, 0.52, 9.0, 9.8, 10.4], "RPBE": [0.38, 0.38, 10.5, 11.1, 11.5], "log10_prefactor": 14.4}, {"step": "Rh* → Rh(s)", "reaction_energy_eV": {"rev-vdW-DF2": -0.4, "r²SCAN+rVV10": -0.39, "optB88-vdW": -0.38, "RPBE": -0.34}}]}, {"dose": "H2O", "sum": "9 H2O(g) → 9 H2(g) + 9 O*", "steps": [{"step": "H2O(g) → H2O*", "times": "9", "rev-vdW-DF2": [-0.65, 0.0, 5.3, 5.2, 5.2], "r²SCAN+rVV10": [-0.8, 0.0, 5.3, 5.2, 5.2], "optB88-vdW": [-0.65, 0.0, 5.3, 5.2, 5.2], "RPBE": [-0.23, 0.0, 5.3, 5.2, 5.2]}, {"step": "H2* → H2(g)", "times": "9", "values": "as above"}, {"step": "H2O* + O* → 2 OH*", "times": "9", "rev-vdW-DF2": [-0.6, 0.07, 11.5, 11.4, 11.3], "r²SCAN+rVV10": [-0.72, 0.03, 11.9, 11.8, 11.6], "optB88-vdW": [-0.62, 0.06, 11.6, 11.5, 11.4], "RPBE": [-0.54, 0.27, 9.4, 9.7, 9.9], "bonds_at_the_saddle": "O–H 1.30 Å, H–O 1.16 Å", "log10_prefactor": 12.0}, {"step": "OH* → H* + O*", "times": "18", "rev-vdW-DF2": [0.11, 0.94, 4.9, 6.4, 7.4], "r²SCAN+rVV10": [0.13, 0.99, 4.3, 5.8, 6.9], "optB88-vdW": [0.13, 1.01, 4.1, 5.7, 6.8], "RPBE": [0.14, 1.09, 3.3, 5.0, 6.2], "bonds_at_the_saddle": "O–H 1.46 Å", "log10_prefactor": 14.6}, {"step": "2 H* → H2*, with no saddle by assumption", "times": "9", "values": "as above"}]}]}, "competing_reactions": {"fastest_steps_of_each_reactant_and_ligand": {"Rh(acac)3*": [{"step": "Rh(acac)3* → Rh(CH3C(O)CHC(CH2)O)(acac)2* + H*", "values": "as above"}, {"step": "Rh(acac)3* → Rh(acac)2* + acac*", "note": "Its top is the highest of several saddles.", "rev-vdW-DF2": [-2.4, 1.03, 2.1, 3.8, 5.0], "r²SCAN+rVV10": [-2.65, 0.88, 3.7, 5.1, 6.2], "optB88-vdW": [-2.17, 1.08, 1.5, 3.4, 4.7], "RPBE": [-1.37, 2.02, -8.5, -5.0, -2.4], "log10_prefactor": 12.8}, {"step": "Rh(acac)3* + H* → Rh(acac)2* + Hacac*", "note": "Its top is the highest of several saddles.", "rev-vdW-DF2": [-2.14, -2.1, 0.5, 2.4], "r²SCAN+rVV10": [-2.31, 1.63, -3.2, -0.4, 1.6], "optB88-vdW": [-1.9, 1.59, -2.8, 0.0, 1.9], "RPBE": [-1.15, 2.12, -8.5, -4.8, -2.1], "log10_prefactor": 13.9}, {"step": "Rh(acac)3* → Rh(acac)3(g)", "rev-vdW-DF2": [2.83, 2.83, -9.1, -3.9, -0.2], "r²SCAN+rVV10": [3.49, 3.49, -16.1, -9.7, -5.2], "optB88-vdW": [2.98, 2.98, -10.8, -5.2, -1.4], "RPBE": [-0.02, 0.0, 13.0, 13.1, 13.1], "log10_prefactor": 21.0}], "H2O*": [{"step": "H2O* + O* → 2 OH*", "values": "as above"}, {"step": "acac* + H2O* → Hacac* + OH*", "rev-vdW-DF2": [-0.24, 0.26, 9.8, 10.1, 10.3], "r²SCAN+rVV10": [-0.24, 0.31, 9.2, 9.6, 9.9], "optB88-vdW": [-0.21, 0.23, 10.0, 10.3, 10.5], "RPBE": [-0.18, 0.22, 10.2, 10.4, 10.6], "bonds_at_the_saddle": "O–H 1.29 Å, O–H 1.15 Å", "log10_prefactor": 12.3}, {"step": "H2O* → H2O(g)", "rev-vdW-DF2": [0.65, 0.65, 8.3, 9.4, 10.0], "r²SCAN+rVV10": [0.8, 0.8, 6.8, 8.1, 8.9], "optB88-vdW": [0.65, 0.65, 8.3, 9.3, 10.0], "RPBE": [0.23, 0.23, 12.8, 13.0, 13.1], "log10_prefactor": 15.1}], "acac*": [{"step": "acac* + H2O* → Hacac* + OH*", "values": "as above"}, {"step": "acac* → CH3C(O)CHC(CH2)O* + H*", "values": "as above"}]}, "the_precursor_alone": {"about": "One dose and purge of the precursor on the clean face at 400 °C, in rev-vdW-DF2's simulation.", "gases_given_off_less_taken_up_per_nm2": {"H2(g)": 9.9, "CO(g)": 5.7, "Rh(acac)3(g)": -0.94}, "left_on_each_nm2": {"C*": 4.1, "C2*": 2.2}, "one_of_its_routes": "Rh(acac)3(g) → Rh(s) + 6 CO(g) + 21/2 H2(g) + 9 C*", "steps": [{"step": "Rh(acac)3(g) → Rh(acac)3*", "values": "as above"}, {"step": "Rh(acac)3* → Rh(CH3C(O)CHC(CH2)O)(acac)2* + H*", "values": "as above"}, {"step": "Rh(CH3C(O)CHC(CH2)O)(acac)2* → Rh(acac)2* + CH3C(O)CHC(CH2)O*", "values": "as above"}, {"step": "Rh(acac)2* → Rh(acac)* + acac*", "values": "as above"}, {"step": "Rh(acac)* → Rh(CH3C(O)CHC(CH2)O)* + H*", "values": "as above"}, {"step": "Rh(CH3C(O)CHC(CH2)O)* → Rh* + CH3C(O)CHC(CH2)O*", "values": "as above"}, {"step": "acac* → CH3C(O)CHC(CH2)O* + H*", "values": "as above"}, {"step": "CH3C(O)CHC(CH2)O* → CH2C(O)CHC(CH2)O* + H*", "times": "3", "values": "as above"}, {"step": "CH2C(O)CHC(CH2)O* → CH2C(O)CHC(CH)O* + H*", "times": "3", "values": "as above"}, {"step": "CH2C(O)CHC(CH)O* → CH2C(O)CHC(C)O* + H*", "times": "3", "values": "as above"}, {"step": "CH2C(O)CHC(C)O* → CHC(O)CHC(C)O* + H*", "times": "3", "values": "as above"}, {"step": "CHC(O)CHC(C)O* → CC(O)CHC(C)O* + H*", "times": "3", "values": "as above"}, {"step": "CC(O)CHC(C)O* → CHC(C)O* + CCO*", "times": "3", "values": "as above"}, {"step": "CHC(C)O* → CCO* + CH*", "times": "3", "values": "as above"}, {"step": "CCO* → CO* + C*", "times": "6", "values": "as above"}, {"step": "CO* → CO(g)", "times": "6", "values": "as above"}, {"step": "CH* → C* + H*", "times": "3", "values": "as above"}, {"step": "2 H* → H2*, with no saddle by assumption", "times": "21/2", "values": "as above"}, {"step": "H2* → H2(g)", "times": "21/2", "values": "as above"}, {"step": "Rh* → Rh(s)", "values": "as above"}]}, "by_thermodynamics": {"about": "Each reactant's most favourable overall reaction by itself or with the film, whatever its rate, among the calculated solids and this network's gases, by rev-vdW-DF2's free energy at 300 °C.", "Rh(acac)3": {"reaction": "Rh(acac)3(g) → Rh(s) + 27/4 C(s) + 3 CO2(g) + 21/4 CH4(g)", "electronic energy, and free energy at 200, 300 and 400 °C with each gas at 1 bar, in eV": {"rev-vdW-DF2": [-4.12, -9.22, -10.18, -11.11], "r²SCAN+rVV10": [-3.84, -8.94, -9.89, -10.83], "optB88-vdW": [-4.01, -9.11, -10.07, -11.0], "RPBE": [-4.95, -10.05, -11.01, -11.94]}, "agreement": "The functionals agree on the sign at 300 °C, where they differ by up to 1.12 eV, or 11% of its mean size."}, "H2O": "none"}, "decomposition_in_the_gas": {"method": "Single points in Gaussian bases in our DFT code, on PBE0-D3(BJ) structures, for the single steps that a search with the learned potential OrbMol-v2 found likeliest. Saddles have transition-state theory's rates, and bonds that break without one a ceiling, from rejoining at every collision. The rates are for 10 Pa of the vapour in 100 Pa of N2, and are forward ones alone, so less is lost where the products rejoin. Surfaces, chains and routes of several steps aren't counted, and can be far faster. Against 5 measured rates of silanes' and aluminium alkyls' eliminations at high pressure, the rates were off by a mean factor of 18.1 in ωB97M-V, 19.8 in PBE0-D3(BJ) and 86.0 in r²SCAN-D4. As free-energy barriers, in ωB97M-V, 8 differences between them of over 0.2 eV (0.68 on average) were 29% off, and 100% had the right sign. So ωB97M-V missed our pass mark (tenfold, with differences under 50% off and 85% right in sign). No transition metal's rate was checked, nor the slowing at low pressure. These rates aren't in the simulation.", "Rh(acac)3": {"fastest_at_400_°C": "Rh(acac)3 → Rh(acac)2 + acac", "log10 of a ceiling on the calculated channels' forward rate per second at 200, 300 and 400 °C": {"ωB97M-V": [-8.3, -3.0, 0.8], "PBE0-D3(BJ)": [-8.3, -2.9, 0.8], "r²SCAN-D4": [-11.1, -5.8, -1.7], "ωB97M(2)": [-11.8, -5.9, -1.7]}}, "H2O": {"fastest_at_400_°C": "H2O → OH + H", "log10 of a ceiling on the calculated channels' forward rate per second at 200, 300 and 400 °C": {"ωB97M-V": [-45.4, -36.0, -29.4], "PBE0-D3(BJ)": [-44.1, -35.0, -28.5], "r²SCAN-D4": [-44.1, -34.9, -28.5], "ωB97M(2)": [-45.7, -36.3, -29.6], "CCSD(T)": [-45.7, -36.3, -29.6]}}}}, "simulated_growth": {"about": "Simulated every 25 °C. Growth is the metal's atoms a nm² in the last cycle, and counts from 0.15. It's unlimited, as in chemical vapour deposition, if it's over 30 or if a dose of the precursor by itself still deposits over a quarter as much after 200 to 1,900 s of it, on the shared steps, which lack any traps or routes that this cycle's add. That deposit may then still be changing, by tenfold or more. What one reactant deposits otherwise is named at about that share, and etching is a net loss of the metal. Such rates assume an endless supply of gas. Self-limited growth needn't be saturated, since the cycle may clear the residues that stop a reactant by itself. A window is where growth is self-limited, the metal's share of the deposit is within 9 at.% of the film's, the precursor doesn't go on depositing with its residues, and no foreign solid is named. One is named only if it's favoured at the end of every dose (in unlimited growth, of the precursor's), among the elements and the incomplete set of compounds, nearly all binary, that were calculated. The face also has to hold over one atom a nm² of each of its foreign elements, even if only in whole ligands, so a solid may be favoured within a window too. Of several, the one that gains most for each of its atoms is named, though another may be more stable. Where the cycles swing, and no solid passes that test in all of them, one that passes it in over half of them is named. Wherever growth passed those tests as self-limited, up to five cycles were also run with the precursor's dose 100 times as long, and likewise with that of any co-reactant with Al or Zn. The precursor's part of a deposit is its metal, and that co-reactant's is all the rest. Unless that part was then under 4.5 atoms a nm², or under 7.5 times the usual growth, whole runs followed with the dose 10 and 100 times as long, and one that swings gives its mean. A rise from one length to the next is steep if each usual dose's length adds over 0.15 atoms a nm², and over a quarter of the usual growth. Growth doesn't count as self-limited where that part passes 45 atoms a nm² (80 for the precursor on a metal, with a co-reactant of Si or B, or with one of Al or Zn where the precursor alone deposits under 0.15) with or after a steep rise, even if it then levels off. Where the hundredfold dose gave under 45, but over 13.5 and over 22.5 times the usual growth, a dose 1,000 times as long was run too, which counts only if its own rise is steep. All those runs start from the clean face, which a longer dose can poison sooner, so a rise can be missed. The amounts are given up to 400 °C, and not for the further runs. All four functionals put every checked deposition from a halide, a carbonyl or RuO4 too far uphill, by about half of its enthalpy's mean size, so a lack of growth, or etching, may be false even where they agree.", "doubt": "In the model all sites are alike, and each fragment and top has the best place that was found, so on this face every site can act as the step's edge, and the terraces have no paths of their own. The precursor's carbon has no sink in the model's main runs, so any that stays shuts the face, and limits the growth by assumption. A lack of deposition by the precursor alone, or a window's upper end, is therefore no sign that it's stable. In the other limit, if its carbon can also become graphite with no barrier, which may be too easy, the precursor alone first goes on depositing at 200 °C in rev-vdW-DF2. Only bare C atoms and chains become graphite, so any other fragments can jam the face, and delay that by over 100 K. Near or below the simulated amounts of C*, DFT's layers rebuild the face or react, so their saturation is unsure, and a real face may go on reacting.", "rev-vdW-DF2": {"outcomes": {"50 to 75 °C": "no growth of Rh, with solid C favoured", "100 °C": "self-limited growth, with solid C favoured", "125 to 650 °C": "self-limited growth"}, "°C": [100, 150, 200, 250, 300, 350, 400], "Rh in a cycle": [0.23, 0.8, 0.8, 1.0, 1.1, 1.1, 1.2], "Rh from the precursor alone, with no sink for its carbon": [0, 0, 0, 0, 0, 0, 0], "Rh from the precursor alone, if its residues can form solids, and its carbon graphite, with no barrier": [0, 0.0054, 0.21, 2.3, 20, 140, 690], "C left in broken ligands by its first dose": [12, 12, 9.3, 9.0, 9.2, 8.9, 8.5], "at_75_°C_where_the_cycles_give_no_growth": {"left_on_each_nm2": {"CO*": 3.4, "O*": 3.2, "CC(O)CHC(C)O*": 1.1, "CHC(C)O*": 0.68}, "most_limiting_step": "None was confirmed. Making CO* + O* → CO2* ten times faster both ways raises the growth a few cycles later from 0.033 to 0.056, the most of 21 tried that pile up no residue, but that gain fades. Over the last 20 of 200 more cycles the mean growth is 0.046 with that haste, and 0.033 without. No other step was followed so long."}}, "r²SCAN+rVV10": {"outcomes": {"50 to 125 °C": "no growth of Rh, with solid C favoured", "150 to 650 °C": "self-limited growth"}, "°C": [100, 150, 200, 250, 300, 350, 400], "Rh in a cycle": [0, 0.15, 0.88, 0.9, 1.1, 1.2, 1.4], "Rh from the precursor alone, with no sink for its carbon": [0, 0, 0, 0, 0, 0, 0], "Rh from the precursor alone, if its residues can form solids, and its carbon graphite, with no barrier": [0, 0, 0.02, 0.38, 6.3, 69, 460], "C left in broken ligands by its first dose": [13, 13, 11, 9.3, 9.4, 9.5, 9.5], "at_125_°C_where_the_cycles_give_no_growth": {"left_on_each_nm2": {"O*": 3.1, "CC(O)CHC(C)O*": 2.5, "H*": 0.84, "OH*": 0.15}, "most_limiting_step": "CC(O)CHC(C)O* → CHC(C)O* + CCO*, in the dose and purge of H2O. Its barrier on the bare face is 1.60 eV. Made ten times faster both ways, it raises the growth a few cycles later from 0.032 to 0.15, the most of 21 tried that pile up no residue. Over the last 20 of 200 more cycles the mean growth is 0.15 with that haste, and 0.032 without."}}, "optB88-vdW": {"outcomes": {"50 to 100 °C": "no growth of Rh, with solid C favoured", "125 to 650 °C": "self-limited growth"}, "°C": [100, 150, 200, 250, 300, 350, 400], "Rh in a cycle": [0.15, 0.84, 0.81, 1.1, 1.2, 1.3, 1.4], "Rh from the precursor alone, with no sink for its carbon": [0, 0, 0, 0, 0, 0, 0], "Rh from the precursor alone, if its residues can form solids, and its carbon graphite, with no barrier": [0, 0.016, 0.3, 3.2, 31, 210, 1100], "C left in broken ligands by its first dose": [13, 12, 9.1, 9.0, 9.1, 8.8, 8.3], "at_100_°C_where_the_cycles_give_no_growth": {"left_on_each_nm2": {"CO*": 6.6, "O*": 4.5, "CHC(C)O*": 0.63}, "most_limiting_step": "CO* + O* → CO2*, in the dose and purge of H2O. Its barrier on the bare face is 1.29 eV. Made ten times faster both ways, it raises the growth a few cycles later from 0.15 to 0.47, the most of 24 tried that pile up no residue. Over the last 20 of 200 more cycles the mean growth is 0.47 with that haste, and 0.15 without."}}, "RPBE": {"outcomes": {"50 to 650 °C": "no growth of Rh"}, "°C": [100, 150, 200, 250, 300, 350, 400], "Rh in a cycle": [0, 0, 0, 0, 0, 0, 0], "Rh from the precursor alone, with no sink for its carbon": [0, 0, 0, 0, 0, 0, 0], "Rh from the precursor alone, if its residues can form solids, and its carbon graphite, with no barrier": [0, 0, 0, 0, 0, 0, 0], "C left in broken ligands by its first dose": [0, 0, 0, 0, 0, 0, 0], "at_400_°C_where_the_cycles_give_no_growth": {"left_on_each_nm2": {"O*": 5.0, "Rh*": 0.079}}}, "rev-vdW-DF2, if every adsorbate crowds every other": {"50 to 175 °C": "no growth of Rh, with solid C favoured", "200 °C": "self-limited growth, with solid C favoured", "225 to 250 °C": "self-limited growth", "275 to 550 °C": "no growth of Rh", "575 to 650 °C": "self-limited growth"}}, "one_simulated_cycle": {"about": "Cycle 5 of rev-vdW-DF2's simulation at 275 °C, on each nm². Only the largest amounts are given.", "doses": [{"dose": "Rh(acac)3", "gases_given_off_less_taken_up": {"CO(g)": 7.5, "H2(g)": 6.4, "H2O(g)": 5.3, "Rh(acac)3(g)": -1.1, "CO2(g)": 0.0075}, "left_after_its_purge": {"C*": 8.0, "C2*": 0.57}}, {"dose": "H2O", "gases_given_off_less_taken_up": {"H2(g)": 24, "H2O(g)": -24, "CO2(g)": 9.1, "CO(g)": 0.079}, "left_after_its_purge": {"O*": 6.1}}]}, "simulated_window_up_to_400_°C": {"rev-vdW-DF2": "125 to 400 °C", "r²SCAN+rVV10": "150 to 400 °C", "optB88-vdW": "125 to 400 °C", "RPBE": "none", "agreement": "The functionals disagree on whether there is one.", "rev-vdW-DF2, if every adsorbate crowds every other": "225 to 250 °C", "what the precursor's own deposition leaves of each window if its carbon can also become graphite with no barrier": {"rev-vdW-DF2": "125 to 175 °C", "r²SCAN+rVV10": "150 to 225 °C", "optB88-vdW": "125 to 175 °C"}, "caveat": "Within rev-vdW-DF2's window, a long dose of the precursor by itself favours solid C. It might go on decomposing on that solid, which the model can't show, so a real window may end far lower.", "solids_within_a_cycle": "At 275 °C rev-vdW-DF2 favours solid C after Rh(acac)3, by 0.69 eV an atom. The model keeps such atoms on top, for another dose to remove, so a real film may be less pure, or that solid.", "self-limited growth, without the window's other conditions": {"rev-vdW-DF2": "100 to 400 °C", "r²SCAN+rVV10": "150 to 400 °C", "optB88-vdW": "125 to 400 °C", "RPBE": "none"}}}